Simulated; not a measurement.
{"material": "amorphous B₅₈Si₂₇Al₁₅ oxide", "family": "silicate glasses and oxynitrides", "design": {"base": "B", "second": "Si", "second_percent": 27, "third": "Al", "third_percent": 15, "fourth": null, "fourth_percent": 0, "nitrogen": 0}, "nominal_atomic_percent": {"Al": 5.69, "B": 22.01, "O": 62.05, "Si": 10.25}, "method": "One cell of this glass, which learned potentials quenched from the melt and DFT then relaxed. One cell's values scatter about the glass's. Springs kept the hot anions from pairing. So fast a quench leaves more disorder than a real glass has, and the composition may really crystallise or unmix. VASP then calculated the cells in r²SCAN+rVV10 at one k-point, without spin. A cell counts as relaxed if no force is over 0.15 eV/Å. A learned potential proposes how the ions follow a strain or a field, and directions in which it slides are pinned. That can leave one cell's modulus a fifth too high. The moduli are Voigt's averages, an upper bound. Neighbours are counted within 1.32 times the cation's usual distance to its three nearest anions, and their means are over the cations. The mean bond length averages each kind of bond's median. The formation energy is from the elements' crystals and molecules, whose runs had their own cutoff and k-meshes, with no correction. The electrons' responses are plain r²SCAN's. The spectrum is of independent electrons on a finer mesh, with the empty bands raised by HSE06's shift. Tauc's line is fitted where α is 30,000 to 200,000 per cm, and no gap is given where it ends well below the cells' lowest transitions. The index is at 633 nm, from ε∞ in a finite field, with that spectrum's dispersion.", "check_against_measurements": {"summary": "Against measurements on dense films and bulk glasses of oxides and oxynitrides, this method's mean error, and its root-mean-square error in a change, were: density 1% low and 5% (45 cases); Young's modulus 18% low and 21% (29 cases); index 1% high and 3% (34 cases); dielectric constant κ 3% low and 37% (76 cases); Tauc gap 13% low and 23% (31 cases, and 1 with no value). Over amorphous materials of all sorts, they were 1% high and 2% for 50 bond lengths, and 1% high and 13% for 53 coordination numbers. No formation energy or thermal conductivity was compared.", "properties": {"density": {"bar": "met", "least_change_taken_as_resolved": "12%"}, "Young's modulus": {"bar": "missed, with an error in a change of 21% (23% among films), against a bar of 11% and 64% for predicting no change", "least_change_taken_as_resolved": "26%"}, "refractive index": {"bar": "missed, with an error in a change of 4.1% among films, against a bar of 3.5% and 19% for predicting no change", "least_change_taken_as_resolved": "7%"}, "dielectric constant κ": {"bar": "missed, with an error in a change of 37% (45% among films), against a bar of 15% and 90% for predicting no change", "least_change_taken_as_resolved": "57%"}, "Tauc gap": {"bar": "missed, with an error in a change of 23%, against a bar of 9% and 39% for predicting no change", "least_change_taken_as_resolved": "26%"}, "mean bond length": {"bar": "missed, with an error in a change of 2.7% among films, against a bar of 2% and 22% for predicting no change", "least_change_taken_as_resolved": "4%"}, "mean coordination number": {"bar": "missed, with an error in a change of 13% (15% among films), against a bar of 10% and 69% for predicting no change", "least_change_taken_as_resolved": "17%"}}}, "atoms_in_the_cell": {"Al": 5, "B": 23, "O": 64, "Si": 11}, "density_g_per_cm3": 2.178, "youngs_modulus_gpa": 48.613, "mean_coordination": 3.385, "mean_bond_length_angstrom": 1.509, "formation_energy_ev_per_atom": -2.698, "static_dielectric_constant": 4.107, "refractive_index": 1.509, "tauc_gap_ev": 7.145, "bulk_modulus_gpa": 34.064, "shear_modulus_gpa": 19.258, "electronic_dielectric_constant": 2.252, "hse06_gap_between_levels_at_gamma_ev": 6.403, "failures": [], "structure_from_the_learned_potential": {"cubic_cell_side_angstrom": 10.928, "positions_angstrom": {"Al": [[8.382, 2.806, 4.976], [5.573, 3.024, 6.224], [7.702, 6.9, 8.898], [9.447, 8.975, 2.305], [1.711, 0.272, 0.852]], "B": [[5.209, 8.259, 8.035], [7.996, 7.12, 5.976], [6.389, 8.352, 4.7], [1.893, 6.22, 0.422], [9.914, 0.764, 5.82], [10.785, 9.814, 4.666], [9.189, 8.999, 10.37], [5.128, 10.455, 9.382], [0.164, 2.624, 4.938], [3.969, 0.843, 5.572], [8.102, 3.961, 8.966], [1.984, 9.629, 8.409], [6.004, 2.441, 0.925], [8.951, 2.767, 10.867], [8.13, 0.399, 3.205], [10.05, 6.882, 7.061], [6.485, 4.495, 2.223], [2.088, 8.75, 10.825], [9.127, 2.162, 7.712], [3.252, 7.029, 6.816], [3.116, 7.07, 4.255], [0.625, 8.744, 6.525], [2.194, 1.092, 7.541]], "O": [[1.556, 2.932, 4.465], [3.385, 8.309, 3.78], [5.86, 1.149, 1.31], [10.78, 5.92, 7.617], [3.507, 3.106, 9.265], [5.13, 9.593, 8.333], [2.739, 6.853, 5.557], [4.284, 7.846, 7.061], [3.112, 5.957, 3.467], [3.217, 3.458, 2.543], [6.722, 3.242, 1.776], [8.67, 7.849, 9.911], [9.755, 9.161, 0.657], [1.315, 2.973, 0.021], [2.393, 10.718, 7.651], [8.214, 1.532, 3.74], [4.48, 10.182, 2.344], [10.046, 3.377, 4.706], [6.126, 7.417, 8.493], [8.334, 6.259, 5.004], [7.143, 8.163, 5.854], [1.508, 1.902, 8.365], [2.44, 9.435, 9.64], [0.659, 5.631, 0.481], [1.564, 4.196, 6.546], [5.254, 5.09, 2.183], [9.694, 10.476, 5.348], [8.915, 1.58, 6.398], [1.881, 9.446, 1.009], [5.023, 0.866, 9.074], [0.935, 9.581, 5.511], [5.149, 1.336, 5.775], [3.338, 0.824, 0.489], [6.941, 3.546, 5.359], [5.523, 2.961, 10.702], [9.196, 10.133, 9.553], [2.821, 1.681, 6.367], [8.93, 7.394, 2.704], [0.596, 3.754, 2.306], [8.119, 10.175, 2.713], [9.805, 1.449, 8.611], [6.459, 7.456, 3.673], [5.198, 10.027, 10.686], [10.704, 9.484, 3.407], [3.466, 10.849, 4.745], [2.593, 6.335, 7.808], [5.595, 9.437, 4.659], [5.726, 3.112, 7.965], [8.644, 6.934, 7.228], [3.001, 5.545, 0.89], [9.221, 1.464, 0.265], [1.497, 1.235, 2.364], [10.547, 7.844, 6.254], [8.674, 3.433, 7.784], [7.986, 2.999, 9.952], [2.042, 7.393, 10.716], [7.771, 5.213, 9.136], [4.071, 3.817, 5.586], [9.704, 3.829, 0.368], [0.186, 1.409, 5.567], [1.273, 4.456, 9.047], [1.141, 8.741, 7.785], [0.536, 0.402, 10.477], [7.552, 5.155, 2.745]], "Si": [[2.616, 3.291, 5.77], [4.218, 9.687, 3.835], [9.954, 0.558, 10.023], [3.657, 5.025, 2.264], [1.776, 2.742, 2.726], [1.353, 5.319, 7.716], [0.309, 4.079, 0.751], [7.83, 6.566, 3.455], [4.669, 0.084, 0.96], [5.006, 2.477, 9.246], [1.939, 3.046, 9.456]]}}, "structure_relaxed_by_dft": {"cubic_cell_side_angstrom": 10.938, "positions_angstrom": {"Al": [[8.392, 2.817, 4.982], [5.578, 3.035, 6.228], [7.709, 6.892, 8.906], [9.458, 9.003, 2.31], [1.714, 0.274, 0.862]], "B": [[5.221, 8.261, 8.046], [8.001, 7.144, 5.999], [6.375, 8.36, 4.726], [1.884, 6.218, 0.413], [9.931, 0.768, 5.832], [10.811, 9.831, 4.655], [9.208, 8.984, 10.379], [5.143, 10.467, 9.397], [0.173, 2.628, 4.953], [3.971, 0.856, 5.573], [8.103, 3.956, 8.975], [2.015, 9.641, 8.41], [6.013, 2.453, 0.919], [8.943, 2.739, 10.869], [8.136, 0.428, 3.189], [10.061, 6.89, 7.072], [6.495, 4.504, 2.224], [2.096, 8.758, 10.829], [9.14, 2.159, 7.723], [3.25, 7.036, 6.827], [3.114, 7.079, 4.254], [0.633, 8.755, 6.528], [2.197, 1.095, 7.538]], "O": [[1.561, 2.93, 4.463], [3.371, 8.325, 3.779], [5.866, 1.16, 1.314], [10.79, 5.919, 7.616], [3.499, 3.069, 9.26], [5.156, 9.595, 8.358], [2.746, 6.866, 5.563], [4.274, 7.863, 7.087], [3.126, 5.965, 3.467], [3.213, 3.463, 2.544], [6.746, 3.258, 1.757], [8.676, 7.836, 9.926], [9.77, 9.161, 0.658], [1.317, 2.966, 0.018], [2.425, 10.735, 7.658], [8.22, 1.553, 3.743], [4.484, 10.207, 2.358], [10.058, 3.374, 4.72], [6.136, 7.404, 8.489], [8.346, 6.285, 5.025], [7.143, 8.184, 5.875], [1.489, 1.902, 8.349], [2.466, 9.443, 9.644], [0.652, 5.617, 0.469], [1.564, 4.194, 6.546], [5.257, 5.081, 2.179], [9.719, 10.493, 5.34], [8.92, 1.579, 6.406], [1.892, 9.461, 1.004], [5.047, 0.868, 9.082], [0.944, 9.584, 5.506], [5.151, 1.351, 5.779], [3.339, 0.839, 0.503], [6.948, 3.557, 5.362], [5.515, 2.968, 10.709], [9.234, 10.115, 9.548], [2.824, 1.692, 6.367], [8.905, 7.442, 2.728], [0.59, 3.754, 2.306], [8.138, 10.213, 2.695], [9.816, 1.435, 8.618], [6.443, 7.45, 3.708], [5.199, 10.047, 10.708], [10.726, 9.51, 3.391], [3.458, 10.87, 4.751], [2.589, 6.328, 7.809], [5.577, 9.443, 4.672], [5.727, 3.123, 7.968], [8.653, 6.952, 7.249], [2.994, 5.552, 0.893], [9.202, 1.428, 0.254], [1.486, 1.234, 2.37], [10.555, 7.859, 6.272], [8.697, 3.436, 7.799], [7.977, 2.981, 9.955], [2.018, 7.402, 10.727], [7.775, 5.21, 9.151], [4.08, 3.825, 5.583], [9.713, 3.789, 0.359], [0.196, 1.418, 5.6], [1.283, 4.446, 9.051], [1.16, 8.759, 7.785], [0.544, 0.415, 10.494], [7.552, 5.168, 2.769]], "Si": [[2.622, 3.299, 5.764], [4.203, 9.702, 3.844], [9.971, 0.542, 10.026], [3.661, 5.031, 2.262], [1.775, 2.744, 2.728], [1.349, 5.311, 7.723], [0.303, 4.065, 0.745], [7.827, 6.581, 3.475], [4.671, 0.094, 0.972], [5.012, 2.478, 9.25], [1.93, 3.027, 9.456]]}}, "run_times": ["melt and quench on the learned potential PET-MAD-S 1.6 (with VASP's single points, to correct its pressure), 6 runs (100 to 103 atoms): 6,449 to 7,843 s each on 4 vCPUs (AMD EPYC).", "r²SCAN+rVV10 relaxation in VASP, 6 runs (100 to 103 atoms): 244 to 1,095 s each on 16 vCPUs (AMD EPYC, Intel Xeon).", "r²SCAN response to a field in VASP, 4 runs (100 to 103 atoms): 1,225 to 1,592 s each on 16 vCPUs (AMD EPYC).", "r²SCAN response to a field in VASP (again, by damped steps, as the Born charges had missed their sum rule), 3 runs (100 to 103 atoms): 793 to 2,776 s each on 16 vCPUs (AMD EPYC, Intel Xeon).", "r²SCAN+rVV10 force constants in VASP, 4 runs (100 to 103 atoms): 430 to 1,077 s each on 16 vCPUs (AMD EPYC, Intel Xeon).", "r²SCAN+rVV10 elastic constants in VASP, 6 runs (100 to 103 atoms): 803 to 1,538 s each on 16 vCPUs (AMD EPYC, Intel Xeon).", "HSE06 levels in VASP, 4 runs (100 to 103 atoms): 80 to 134 s each on 16 vCPUs (AMD EPYC, Intel Xeon).", "r²SCAN optical spectrum in VASP, 4 runs (100 to 103 atoms): 323 to 705 s each on 16 vCPUs (AMD EPYC, Intel Xeon)."]}